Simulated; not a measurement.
{"formula": "RhGeTe4", "space_group": "Cmc2_1", "property": "Bader charges", "method": {"name": "r²SCAN+rVV10, with Bader's analysis of the density", "program": "our DFT code", "known_error": "In our tests on over 100 crystals, our DFT code's and VASP's mean charges of an element differed by 0.01 e in the median, and by about 0.3 e at most, in perchlorates, where our DFT code's match a calculation with all the electrons."}, "notes": ["Sites are numbered by element in the order of the structure's list, and are given only where an element's atoms differ by 0.05 e or more.", "A Bader charge is not an oxidation state: in a salt it's usually smaller, and in an alloy it also counts how the atoms share the space.", "Our own script averages the atoms' charges, and gives any maximum of the density on a bond between two like atoms of a non-metal or metalloid to those atoms.", "Electrons between the atoms, as in an electride, count as an atom's unless the density has a maximum there.", "The values leave out spin–orbit coupling."], "structure": {"cell": {"a": 3.929, "b": 16.147, "c": 10.705}, "sites": [["Rh", "4a", 0, 0.1912, 0], ["Ge", "4a", 0, 0.259, 0.1981], ["Te", "4a", 0, 0.1351, 0.7597], ["Te", "4a", 0, 0.2038, 0.4335], ["Te", "4a", 0, 0.4119, 0.561], ["Te", "4a", 0, 0.441, 0.8124]], "relaxed_in": "r²SCAN+rVV10", "starting_structure": "a calculated one from the Open Quantum Materials Database"}, "values": {"mean_charges_e": {"Rh": -0.27, "Ge": 0.43, "Te": -0.04}, "charges_of_unlike_sites_e": {"Te1": -0.18, "Te2": 0.05, "Te3": 0.08, "Te4": -0.12}, "mean_basin_volumes_Å3": {"Rh": 18.2, "Ge": 18.6, "Te": 33.3}}, "ground_state": {"method": "r²SCAN+rVV10", "program": "our DFT code", "energy_above_hull_meV_per_atom": 52, "magnetic_order": "none"}, "notes_on_the_results": {"notes": ["The remaining notes are on the crystal's structure and ground state.", "Another structure of this formula, one from Alexandria in space group C2/m, lies 20 meV per atom below the crystal."]}, "run_times": {"this_property": ["Our DFT code, r²SCAN+rVV10 single point with Bader charges (12 atoms, 270 k-points): 45 s on 16 vCPUs (Intel Xeon)."]}}